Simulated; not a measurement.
{"material": "amorphous Si₇₆Al₁₃B₁₁ oxynitride with 44% N", "family": "silicate glasses and oxynitrides", "design": {"base": "Si", "second": "Al", "second_percent": 13, "third": "B", "third_percent": 11, "fourth": null, "fourth_percent": 0, "nitrogen": 44}, "nominal_atomic_percent": {"Al": 5.12, "B": 4.33, "N": 26.68, "O": 33.96, "Si": 29.91}, "method": "One cell of this glass, which learned potentials quenched from the melt and DFT then relaxed. One cell's values scatter about the glass's. Springs kept the hot anions from pairing. So fast a quench leaves more disorder than a real glass has, and the composition may really crystallise or unmix. VASP then calculated the cells in r²SCAN+rVV10 at one k-point, without spin. A cell counts as relaxed if no force is over 0.15 eV/Å. A learned potential proposes how the ions follow a strain or a field, and directions in which it slides are pinned. That can leave one cell's modulus a fifth too high. The moduli are Voigt's averages, an upper bound. Neighbours are counted within 1.32 times the cation's usual distance to its three nearest anions, and their means are over the cations. The mean bond length averages each kind of bond's median. The formation energy is from the elements' crystals and molecules, whose runs had their own cutoff and k-meshes, with no correction. The electrons' responses are plain r²SCAN's. The spectrum is of independent electrons on a finer mesh, with the empty bands raised by HSE06's shift. Tauc's line is fitted where α is 30,000 to 200,000 per cm, and no gap is given where it ends well below the cells' lowest transitions. The index is at 633 nm, from ε∞ in a finite field, with that spectrum's dispersion.", "check_against_measurements": {"summary": "Against measurements on dense films and bulk glasses of oxides and oxynitrides, this method's mean error, and its root-mean-square error in a change, were: density 1% low and 5% (45 cases); Young's modulus 18% low and 21% (29 cases); index 1% high and 3% (34 cases); dielectric constant κ 3% low and 37% (76 cases); Tauc gap 13% low and 23% (31 cases, and 1 with no value). Over amorphous materials of all sorts, they were 1% high and 2% for 50 bond lengths, and 1% high and 13% for 53 coordination numbers. No formation energy or thermal conductivity was compared.", "properties": {"density": {"bar": "met", "least_change_taken_as_resolved": "12%"}, "Young's modulus": {"bar": "missed, with an error in a change of 21% (23% among films), against a bar of 11% and 64% for predicting no change", "least_change_taken_as_resolved": "26%"}, "refractive index": {"bar": "missed, with an error in a change of 4.1% among films, against a bar of 3.5% and 19% for predicting no change", "least_change_taken_as_resolved": "7%"}, "dielectric constant κ": {"bar": "missed, with an error in a change of 37% (45% among films), against a bar of 15% and 90% for predicting no change", "least_change_taken_as_resolved": "57%"}, "Tauc gap": {"bar": "missed, with an error in a change of 23%, against a bar of 9% and 39% for predicting no change", "least_change_taken_as_resolved": "26%"}, "mean bond length": {"bar": "missed, with an error in a change of 2.7% among films, against a bar of 2% and 22% for predicting no change", "least_change_taken_as_resolved": "4%"}, "mean coordination number": {"bar": "missed, with an error in a change of 13% (15% among films), against a bar of 10% and 69% for predicting no change", "least_change_taken_as_resolved": "17%"}}}, "caution": "Some of these results are doubtful; see the notes after them.", "atoms_in_the_cell": {"Al": 5, "B": 4, "N": 27, "O": 33, "Si": 30}, "density_g_per_cm3": 2.629, "youngs_modulus_gpa": 141.363, "mean_coordination": 3.821, "mean_bond_length_angstrom": 1.679, "formation_energy_ev_per_atom": -2.012, "bulk_modulus_gpa": 92.254, "shear_modulus_gpa": 56.79, "failures": [], "structure_from_the_learned_potential": {"cubic_cell_side_angstrom": 10.69, "positions_angstrom": {"Al": [[1.449, 2.172, 9.09], [6.741, 1.733, 8.614], [6.524, 9.174, 5.001], [0.53, 7.537, 5.957], [2.461, 6.916, 10.461]], "B": [[4.25, 3.394, 2.407], [3.155, 3.301, 7.095], [10.405, 5.737, 10.371], [7.571, 7.763, 1.282]], "N": [[10.306, 1.827, 8.986], [3.185, 10.158, 8.455], [6.998, 5.732, 9.816], [7.221, 3.24, 9.678], [9.331, 4.299, 7.99], [5.071, 6.185, 6.474], [3.271, 6.281, 4.225], [9.38, 4.963, 0.027], [3.164, 4.33, 2.136], [3.326, 0.195, 2.949], [3.47, 6.19, 9.153], [2.29, 3.517, 10.138], [4.171, 2.292, 1.493], [9.833, 7.146, 7.073], [3.195, 3.842, 5.714], [1.502, 1.103, 4.408], [5.169, 3.739, 3.452], [7.058, 4.455, 1.61], [2.549, 2.075, 7.593], [9.014, 0.082, 0.407], [9.532, 0.133, 5.242], [0.629, 6.636, 10.037], [8.1, 1.686, 7.309], [6.941, 8.579, 0.373], [3.481, 10.519, 6.069], [8.22, 6.872, 1.933], [10.321, 9.36, 9.031]], "O": [[9.989, 2.58, 4.005], [1.513, 2.134, 1.727], [4.414, 1.718, 4.842], [5.084, 8.337, 4.654], [1.513, 6.083, 6.137], [5.189, 1.438, 7.849], [8.93, 9.695, 2.863], [10.37, 8.514, 0.954], [10.606, 2.37, 6.423], [8.273, 7.743, 9.005], [6.773, 0.302, 9.637], [5.578, 7.802, 8.714], [6.744, 0.064, 5.573], [8.346, 9.636, 7.271], [1.257, 8.911, 6.742], [6.752, 5.615, 4.333], [1.97, 8.675, 10.29], [1.128, 4.525, 4.058], [7.581, 5.741, 6.816], [5.133, 6.196, 2.3], [5.953, 3.694, 5.953], [8.037, 8.454, 4.836], [1.269, 0.491, 10.12], [9.602, 4.952, 5.344], [10.643, 8.298, 4.482], [0.597, 10.526, 2.118], [9.632, 4.729, 2.682], [2.751, 6.871, 1.445], [3.597, 7.911, 6.841], [4.778, 4.317, 10.533], [3.952, 3.998, 7.97], [3.724, 10.585, 0.365], [6.066, 0.182, 1.532]], "Si": [[3.76, 0.845, 7.511], [3.578, 4.473, 9.453], [9.371, 9.264, 4.396], [3.521, 5.974, 2.513], [6.119, 5.051, 2.937], [3.193, 0.666, 4.634], [7.176, 10.379, 0.336], [9.887, 9.924, 1.621], [9.203, 5.584, 6.785], [4.686, 3.278, 5.007], [2.607, 10.183, 10.008], [10.153, 0.309, 9.724], [2.641, 3.098, 1.068], [0.295, 8.313, 10.189], [9.225, 8.477, 7.946], [8.169, 0.302, 6.336], [2.235, 5.125, 5.075], [2.726, 9.356, 7.013], [9.52, 2.553, 7.642], [4.477, 6.874, 7.944], [1.689, 0.839, 2.717], [6.863, 7.432, 9.655], [10.618, 1.471, 5.05], [10.24, 4.184, 4.059], [4.458, 0.612, 1.656], [6.383, 5.259, 5.898], [4.251, 7.157, 5.329], [8.276, 4.547, 9.333], [8.585, 5.279, 1.612], [6.369, 4.353, 10.685]]}}, "structure_relaxed_by_dft": {"cubic_cell_side_angstrom": 10.677, "positions_angstrom": {"Al": [[1.444, 2.174, 9.091], [6.735, 1.731, 8.599], [6.5, 9.165, 4.977], [0.535, 7.521, 5.937], [2.454, 6.917, 10.449]], "B": [[4.244, 3.395, 2.415], [3.162, 3.299, 7.093], [10.402, 5.717, 10.349], [7.558, 7.76, 1.3]], "N": [[10.287, 1.835, 8.983], [3.189, 10.138, 8.446], [6.986, 5.719, 9.798], [7.205, 3.233, 9.657], [9.331, 4.298, 7.98], [5.07, 6.181, 6.456], [3.252, 6.274, 4.222], [9.37, 4.956, 0.029], [3.157, 4.332, 2.141], [3.328, 0.195, 2.944], [3.473, 6.188, 9.144], [2.274, 3.532, 10.131], [4.168, 2.297, 1.494], [9.819, 7.148, 7.05], [3.207, 3.84, 5.713], [1.5, 1.092, 4.406], [5.167, 3.743, 3.453], [7.051, 4.451, 1.604], [2.552, 2.075, 7.596], [8.996, 0.082, 0.405], [9.524, 0.119, 5.24], [0.629, 6.627, 10.008], [8.091, 1.689, 7.295], [6.932, 8.569, 0.376], [3.487, 10.495, 6.061], [8.205, 6.862, 1.946], [10.31, 9.363, 9.005]], "O": [[9.968, 2.566, 4.004], [1.509, 2.128, 1.724], [4.408, 1.712, 4.848], [5.06, 8.332, 4.637], [1.504, 6.062, 6.142], [5.184, 1.446, 7.832], [8.909, 9.675, 2.857], [10.352, 8.505, 0.943], [10.598, 2.359, 6.421], [8.289, 7.717, 9.005], [6.762, 0.298, 9.617], [5.589, 7.798, 8.694], [6.733, 0.064, 5.548], [8.309, 9.628, 7.272], [1.256, 8.897, 6.726], [6.757, 5.614, 4.329], [1.96, 8.67, 10.27], [1.131, 4.498, 4.061], [7.574, 5.735, 6.821], [5.123, 6.195, 2.305], [5.972, 3.684, 5.948], [8.014, 8.436, 4.833], [1.272, 0.499, 10.103], [9.584, 4.937, 5.336], [10.634, 8.275, 4.459], [0.596, 10.507, 2.115], [9.624, 4.724, 2.681], [2.74, 6.88, 1.445], [3.595, 7.899, 6.839], [4.769, 4.308, 10.528], [3.961, 3.991, 7.972], [3.714, 10.588, 0.361], [6.064, 0.184, 1.531]], "Si": [[3.758, 0.841, 7.502], [3.573, 4.476, 9.448], [9.354, 9.239, 4.388], [3.506, 5.976, 2.514], [6.123, 5.053, 2.932], [3.192, 0.656, 4.63], [7.172, 10.366, 0.332], [9.87, 9.912, 1.618], [9.197, 5.582, 6.777], [4.698, 3.271, 5.003], [2.6, 10.172, 9.994], [10.133, 0.316, 9.71], [2.633, 3.107, 1.075], [0.278, 8.3, 10.16], [9.21, 8.474, 7.93], [8.152, 0.302, 6.324], [2.236, 5.107, 5.077], [2.724, 9.342, 7.006], [9.509, 2.551, 7.634], [4.484, 6.862, 7.935], [1.686, 0.833, 2.714], [6.867, 7.422, 9.651], [10.604, 1.458, 5.047], [10.228, 4.169, 4.053], [4.456, 0.618, 1.652], [6.387, 5.255, 5.89], [4.237, 7.147, 5.318], [8.272, 4.536, 9.326], [8.577, 5.277, 1.611], [6.359, 4.342, 10.673]]}}, "notes_on_the_results": {"known_limit": "Over the 6 cells of amorphous Si₇₆Al₁₃B₁₁ oxynitride with 44% N, 3 of the 26 B atoms have only two neighbours. The learned potential's fast quench often leaves such atoms, so boron's coordination here, and the properties that depend on it, needn't be a real glass's."}, "run_times": ["melt and quench on the learned potential PET-MAD-S 1.6 (with VASP's single points, to correct its pressure), 6 runs (99 to 104 atoms): 5,018 to 7,805 s each on 4 vCPUs (AMD EPYC).", "r²SCAN+rVV10 relaxation in VASP, 6 runs (99 to 104 atoms): 174 to 353 s each on 16 vCPUs (AMD EPYC, Intel Xeon).", "r²SCAN response to a field in VASP, 4 runs (99 to 104 atoms): 686 to 1,153 s each on 16 vCPUs (AMD EPYC, Intel Xeon).", "r²SCAN+rVV10 force constants in VASP, 4 runs (99 to 104 atoms): 486 to 835 s each on 16 vCPUs (AMD EPYC).", "r²SCAN+rVV10 elastic constants in VASP, 6 runs (99 to 104 atoms): 462 to 997 s each on 16 vCPUs (AMD EPYC, Intel Xeon).", "HSE06 levels in VASP, 4 runs (99 to 104 atoms): 95 to 146 s each on 16 vCPUs (AMD EPYC).", "r²SCAN optical spectrum in VASP, 4 runs (99 to 104 atoms): 381 to 665 s each on 16 vCPUs (AMD EPYC, Intel Xeon)."]}